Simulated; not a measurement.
{"formula": "Cs2Pt", "space_group": "P6_3/mmc", "property": "spin–orbit splittings at the band edges", "method": {"name": "r²SCAN with spin–orbit coupling", "program": "dft", "known_error": "In our tests on 11 semiconductors with no atom heavier than tellurium, r²SCAN's split-off energies were typically 5% under the measured ones (in Carrier and Wei, arXiv:cond-mat/0403409), while its gaps are usually too narrow, and its spin splittings have had only one test against measurement (Sakano et al., arXiv:1205.3005)."}, "notes": ["The bands, and so the gap, were made self-consistent with spin–orbit coupling, with no atom moved.", "The crystal has an inversion, which with time reversal keeps every level twofold, so no band's spins are split.", "Coordinates of k are in the reciprocal axes of the conventional cell.", "The remaining notes are on the crystal's structure and ground state.", "A real form can lie above another if it is made at high pressure or temperature. DFT can also misrank two forms, as r²SCAN puts rutile above anatase, and hcp Co above bcc.", "In an intermetallic compound, boride, carbide or silicide of a transition metal, the gap in r²SCAN can be too wide as well as too narrow.", "With spin–orbit coupling a gap in r²SCAN is usually too narrow, so it needn't be nearer the real one than the gap without."], "values": {"r²SCAN_gap_without_the_coupling_eV": 2.04, "r²SCAN_gap_with_the_coupling_eV": 1.58, "valence_top_at": "Γ", "conduction_bottom_at": "near k = (0.26, 0, 0.44)", "valence_spin_splitting_meV": 0, "valence_spin_splitting_coefficient_α_eV_Å": 0, "conduction_spin_splitting_meV": 0, "conduction_spin_splitting_coefficient_α_eV_Å": 0}, "structure": {"cell": {"a": 5.776, "c": 7.898}, "sites": [["Cs", "2a", 0, 0, 0], ["Cs", "2c", "1/3", "2/3", 0.25], ["Pt", "2d", "1/3", "2/3", 0.75]], "relaxed_in": "r²SCAN", "starting_structure": "a calculated one from the Materials Project"}, "ground_state": {"method": "r²SCAN", "program": "dft", "energy_above_hull_meV_per_atom": 66, "magnetic_order": "none"}, "notes_on_the_results": {"notes": ["Without the coupling, neither edge is a threefold level that lies clear of the other bands, so no split-off energy is given.", "The remaining notes are on the crystal's structure and ground state.", "Another structure of this formula, one from our own calculations in space group Pnma, lies 35 meV per atom below the crystal."]}, "run_times": {"this_property": ["r²SCAN+SOC single point with band energies (6 atoms, 48 k-points, with a search for the band edges over many further k-points): 6 s on 16 vCPUs (AMD EPYC)."]}}